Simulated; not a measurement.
{"series": "Ions by the loss of Cl from TiCl3X, in the gas", "what_changes": "the ligand X", "about": "These values are gathered from the members' own records, and the series may have further members that aren't given here. A pair of members is compared in the methods that have both. The methods disagree on it if two put it in opposite orders, each by more than any stated margin, and it's otherwise too close to tell if one is within that margin. Signs are counted likewise. A percentage is null where the mean size is within the margin. Agreement between methods doesn't show that they're right.", "quantities": [{"quantity": "the threshold at 0 K of dissociative attachment, with the electron on what is lost, in eV", "methods_and_checks": ["A threshold is the least energy that an electron has to bring for the parts at rest, with no barrier or resonance calculated, and a negative one means that the step gives out energy. Single points in PySCF, in a triple-zeta basis with diffuse functions (quadruple zeta for CCSD(T)), on ωB97X-D3(BJ) structures, with a shared spin–orbit shift and, unless the value is vertical, zero-point energy. A member may never have been made. Each ion has the lowest form that any start reached. Other isomers weren't searched for, and may lie lower. Thresholds of attachment aren't checked against measurements."], "members": [{"member": "e⁻ + TiCpCl3 → TiCpCl2 + Cl⁻ (X = Cp)", "ωB97M-V": -0.19, "PBE0-D3(BJ)": 0.03, "r²SCAN-D4": 0.29, "B2GP-PLYP-D3(BJ)": 0.33}, {"member": "e⁻ + Ti(MeCp)Cl3 → Ti(MeCp)Cl2 + Cl⁻ (X = MeCp, methylcyclopentadienyl)", "ωB97M-V": -0.15, "PBE0-D3(BJ)": 0.07, "r²SCAN-D4": 0.32, "B2GP-PLYP-D3(BJ)": 0.38}, {"member": "e⁻ + Ti(allyl)Cl3 → Ti(allyl)Cl2 + Cl⁻ (X = allyl, allyl)", "ωB97M-V": -0.25, "PBE0-D3(BJ)": -0.08, "r²SCAN-D4": 0.12, "B2GP-PLYP-D3(BJ)": 0.2, "CCSD(T)": 0.09}, {"member": "e⁻ + TiHCl3 → TiHCl2 + Cl⁻ (X = H)", "note": "ωB97M-V is 0.38 eV from CCSD(T) for this value, so the main value is unsure.", "ωB97M-V": 0.41, "PBE0-D3(BJ)": 0.6, "r²SCAN-D4": 0.89, "B2GP-PLYP-D3(BJ)": 0.77, "CCSD(T)": 0.79}, {"member": "e⁻ + TiMeCl3 → TiMeCl2 + Cl⁻ (X = Me)", "note": "ωB97M-V is 0.37 eV from CCSD(T) for this value, so the main value is unsure.", "ωB97M-V": 0.44, "PBE0-D3(BJ)": 0.64, "r²SCAN-D4": 0.91, "B2GP-PLYP-D3(BJ)": 0.82, "CCSD(T)": 0.81}, {"member": "e⁻ + TiEtCl3 → TiEtCl2 + Cl⁻ (X = Et)", "note": "TiEtCl2 has 1 further Ti–C contact at a bonding distance (2.44 Å) and 1 further Ti–H contact at a bonding distance (2.06 Å).", "ωB97M-V": 0.49, "PBE0-D3(BJ)": 0.66, "r²SCAN-D4": 0.9, "B2GP-PLYP-D3(BJ)": 0.88, "CCSD(T)": 0.83}, {"member": "e⁻ + Ti(iPr)Cl3 → Ti(iPr)Cl2 + Cl⁻ (X = iPr, isopropyl)", "note": "Ti(iPr)Cl2 has 1 further Ti–C contact at a bonding distance (2.43 Å) and 1 further Ti–H contact at a bonding distance (2.06 Å). ωB97M-V is 0.36 eV from CCSD(T) for this value, so the main value is unsure.", "ωB97M-V": 0.54, "PBE0-D3(BJ)": 0.7, "r²SCAN-D4": 0.94, "B2GP-PLYP-D3(BJ)": 0.94, "CCSD(T)": 0.9}, {"member": "e⁻ + Ti(tBu)Cl3 → Ti(tBu)Cl2 + Cl⁻ (X = tBu, tert-butyl)", "note": "Ti(tBu)Cl2 has 1 further Ti–H contact at a bonding distance (2.19 Å).", "ωB97M-V": 0.56, "PBE0-D3(BJ)": 0.72, "r²SCAN-D4": 1.0, "B2GP-PLYP-D3(BJ)": 0.99}, {"member": "e⁻ + Ti(CH2tBu)Cl3 → Ti(CH2tBu)Cl2 + Cl⁻ (X = CH2tBu, neopentyl)", "note": "Ti(CH2tBu)Cl2 has 1 further Ti–C contact at a bonding distance (2.52 Å).", "ωB97M-V": 0.47, "PBE0-D3(BJ)": 0.65, "r²SCAN-D4": 0.96, "B2GP-PLYP-D3(BJ)": 0.88}, {"member": "e⁻ + Ti(CH2SiMe3)Cl3 → Ti(CH2SiMe3)Cl2 + Cl⁻ (X = CH2SiMe3, trimethylsilylmethyl)", "ωB97M-V": 0.47, "PBE0-D3(BJ)": 0.66, "r²SCAN-D4": 0.94, "B2GP-PLYP-D3(BJ)": 0.87}, {"member": "e⁻ + Ti(CH2Ph)Cl3 → Ti(CH2Ph)Cl2 + Cl⁻ (X = CH2Ph, benzyl)", "note": "Ti(CH2Ph)Cl2 has 1 further Ti–C contact at a bonding distance (2.29 Å).", "ωB97M-V": 0.13, "PBE0-D3(BJ)": 0.3, "r²SCAN-D4": 0.55, "B2GP-PLYP-D3(BJ)": 0.5}, {"member": "e⁻ + Ti(vinyl)Cl3 → Ti(vinyl)Cl2 + Cl⁻ (X = vinyl, vinyl)", "note": "Ti(vinyl)Cl2 has 1 further Ti–C contact at a bonding distance (2.34 Å) and 1 further Ti–H contact at a bonding distance (2.09 Å). ωB97M-V is 0.37 eV from CCSD(T) for this value, so the main value is unsure.", "ωB97M-V": 0.22, "PBE0-D3(BJ)": 0.44, "r²SCAN-D4": 0.69, "B2GP-PLYP-D3(BJ)": 0.66, "CCSD(T)": 0.6}, {"member": "e⁻ + TiPhCl3 → TiPhCl2 + Cl⁻ (X = Ph)", "ωB97M-V": 0.39, "PBE0-D3(BJ)": 0.6, "r²SCAN-D4": 0.88, "B2GP-PLYP-D3(BJ)": 0.82}, {"member": "e⁻ + Ti(SiH3)Cl3 → Ti(SiH3)Cl2 + Cl⁻ (X = SiH3, silyl)", "note": "ωB97M-V is 0.36 eV from CCSD(T) for this value, so the main value is unsure.", "ωB97M-V": 0.56, "PBE0-D3(BJ)": 0.71, "r²SCAN-D4": 0.97, "B2GP-PLYP-D3(BJ)": 0.94, "CCSD(T)": 0.92}, {"member": "e⁻ + Ti(SiMe3)Cl3 → Ti(SiMe3)Cl2 + Cl⁻ (X = SiMe3, trimethylsilyl)", "ωB97M-V": 0.81, "PBE0-D3(BJ)": 0.92, "r²SCAN-D4": 1.15, "B2GP-PLYP-D3(BJ)": 1.14}, {"member": "e⁻ + Ti(SiCl3)Cl3 → Ti(SiCl3)Cl2 + Cl⁻ (X = SiCl3, trichlorosilyl)", "note": "Ti(SiCl3)Cl2 has 1 further Ti–Cl contact at a bonding distance (2.42 Å).", "ωB97M-V": -0.01, "PBE0-D3(BJ)": 0.17, "r²SCAN-D4": 0.41, "B2GP-PLYP-D3(BJ)": 0.41}, {"member": "e⁻ + Ti(GeH3)Cl3 → Ti(GeH3)Cl2 + Cl⁻ (X = GeH3, germyl)", "note": "ωB97M-V is 0.38 eV from CCSD(T) for this value, so the main value is unsure.", "ωB97M-V": 0.48, "PBE0-D3(BJ)": 0.66, "r²SCAN-D4": 0.92, "B2GP-PLYP-D3(BJ)": 0.9, "CCSD(T)": 0.87}, {"member": "e⁻ + TiFCl3 → TiFCl2 + Cl⁻ (X = F)", "note": "ωB97M-V is 0.36 eV from CCSD(T) for this value, so the main value is unsure.", "ωB97M-V": 0.08, "PBE0-D3(BJ)": 0.31, "r²SCAN-D4": 0.64, "B2GP-PLYP-D3(BJ)": 0.47, "CCSD(T)": 0.44}, {"member": "e⁻ + TiCl4 → TiCl3 + Cl⁻ (X = Cl)", "note": "ωB97M-V is 0.41 eV from CCSD(T) for this value, so the main value is unsure. CCSD(T) is unsure, since its triples move it by 0.64 eV for this value.", "ωB97M-V": 0.03, "PBE0-D3(BJ)": 0.27, "r²SCAN-D4": 0.58, "B2GP-PLYP-D3(BJ)": 0.51, "CCSD(T)": 0.44}, {"member": "e⁻ + TiCl3Br → TiCl2Br + Cl⁻ (X = Br)", "note": "ωB97M-V is 0.43 eV from CCSD(T) for this value, so the main value is unsure. CCSD(T) is unsure, since its triples move it by 0.66 eV for this value.", "ωB97M-V": 0.02, "PBE0-D3(BJ)": 0.28, "r²SCAN-D4": 0.59, "B2GP-PLYP-D3(BJ)": 0.54, "CCSD(T)": 0.46}, {"member": "e⁻ + TiCl3I → TiCl2I + Cl⁻ (X = I)", "note": "ωB97M-V is 0.46 eV from CCSD(T) for this value, so the main value is unsure. CCSD(T) is unsure, since its triples move it by 0.69 eV for this value.", "ωB97M-V": 0.02, "PBE0-D3(BJ)": 0.28, "r²SCAN-D4": 0.59, "B2GP-PLYP-D3(BJ)": 0.59, "CCSD(T)": 0.48}, {"member": "e⁻ + TiCl3(NCO) → TiCl2(NCO) + Cl⁻ (X = NCO, isocyanato)", "note": "ωB97M-V is 0.39 eV from CCSD(T) for this value, so the main value is unsure. CCSD(T) is unsure, since its triples move it by 0.62 eV for this value.", "ωB97M-V": 0.09, "PBE0-D3(BJ)": 0.34, "r²SCAN-D4": 0.65, "B2GP-PLYP-D3(BJ)": 0.55, "CCSD(T)": 0.49}, {"member": "e⁻ + TiCl3(NH2) → TiCl2(NH2) + Cl⁻ (X = NH2, amido)", "note": "ωB97M-V is 0.37 eV from CCSD(T) for this value, so the main value is unsure.", "ωB97M-V": 0.21, "PBE0-D3(BJ)": 0.43, "r²SCAN-D4": 0.7, "B2GP-PLYP-D3(BJ)": 0.63, "CCSD(T)": 0.59}, {"member": "e⁻ + TiCl3(NHMe) → TiCl2(NHMe) + Cl⁻ (X = NHMe, methylamido)", "note": "ωB97M-V is 0.39 eV from CCSD(T) for this value, so the main value is unsure.", "ωB97M-V": 0.31, "PBE0-D3(BJ)": 0.52, "r²SCAN-D4": 0.78, "B2GP-PLYP-D3(BJ)": 0.75, "CCSD(T)": 0.7}, {"member": "e⁻ + TiCl3(NHtBu) → TiCl2(NHtBu) + Cl⁻ (X = NHtBu, tert-butylamido)", "ωB97M-V": 0.33, "PBE0-D3(BJ)": 0.54, "r²SCAN-D4": 0.78, "B2GP-PLYP-D3(BJ)": 0.78}, {"member": "e⁻ + TiCl3(NMe2) → TiCl2(NMe2) + Cl⁻ (X = NMe2, dimethylamido)", "note": "ωB97M-V is 0.41 eV from CCSD(T) for this value, so the main value is unsure.", "ωB97M-V": 0.35, "PBE0-D3(BJ)": 0.55, "r²SCAN-D4": 0.81, "B2GP-PLYP-D3(BJ)": 0.81, "CCSD(T)": 0.75}, {"member": "e⁻ + TiCl3(NEtMe) → TiCl2(NEtMe) + Cl⁻ (X = NEtMe, ethylmethylamido)", "ωB97M-V": 0.39, "PBE0-D3(BJ)": 0.59, "r²SCAN-D4": 0.84, "B2GP-PLYP-D3(BJ)": 0.86}, {"member": "e⁻ + TiCl3(NEt2) → TiCl2(NEt2) + Cl⁻ (X = NEt2, diethylamido)", "ωB97M-V": 0.41, "PBE0-D3(BJ)": 0.6, "r²SCAN-D4": 0.85, "B2GP-PLYP-D3(BJ)": 0.88}, {"member": "e⁻ + TiCl3(NC4H8) → TiCl2(NC4H8) + Cl⁻ (X = NC4H8, pyrrolidino)", "ωB97M-V": 0.4, "PBE0-D3(BJ)": 0.6, "r²SCAN-D4": 0.86, "B2GP-PLYP-D3(BJ)": 0.88}, {"member": "e⁻ + TiCl3(NSi2H6) → TiCl2(NSi2H6) + Cl⁻ (X = NSi2H6, disilylamido)", "note": "ωB97M-V is 0.39 eV from CCSD(T) for this value, so the main value is unsure.", "ωB97M-V": 0.29, "PBE0-D3(BJ)": 0.5, "r²SCAN-D4": 0.76, "B2GP-PLYP-D3(BJ)": 0.74, "CCSD(T)": 0.68}, {"member": "e⁻ + TiCl3(hmds) → TiCl2(hmds) + Cl⁻ (X = hmds, bis(trimethylsilyl)amido)", "note": "TiCl2(hmds) has 2 further Ti–C contacts at a bonding distance (2.58, 2.59 Å) and 2 further Ti–Si contacts at a bonding distance (2.82, 2.83 Å).", "ωB97M-V": 0.17, "PBE0-D3(BJ)": 0.38, "r²SCAN-D4": 0.72, "B2GP-PLYP-D3(BJ)": 0.66}, {"member": "e⁻ + TiCl3(OH) → TiCl2(OH) + Cl⁻ (X = OH, hydroxo)", "ωB97M-V": 0.12, "PBE0-D3(BJ)": 0.35, "r²SCAN-D4": 0.66, "B2GP-PLYP-D3(BJ)": 0.51, "CCSD(T)": 0.47}, {"member": "e⁻ + TiCl3(OMe) → TiCl2(OMe) + Cl⁻ (X = OMe, methoxo)", "note": "ωB97M-V is 0.38 eV from CCSD(T) for this value, so the main value is unsure.", "ωB97M-V": 0.2, "PBE0-D3(BJ)": 0.43, "r²SCAN-D4": 0.72, "B2GP-PLYP-D3(BJ)": 0.63, "CCSD(T)": 0.58}, {"member": "e⁻ + TiCl3(OEt) → TiCl2(OEt) + Cl⁻ (X = OEt, ethoxo)", "note": "ωB97M-V is 0.38 eV from CCSD(T) for this value, so the main value is unsure.", "ωB97M-V": 0.22, "PBE0-D3(BJ)": 0.44, "r²SCAN-D4": 0.73, "B2GP-PLYP-D3(BJ)": 0.65, "CCSD(T)": 0.6}, {"member": "e⁻ + TiCl3(OiPr) → TiCl2(OiPr) + Cl⁻ (X = OiPr, isopropoxo)", "ωB97M-V": 0.23, "PBE0-D3(BJ)": 0.45, "r²SCAN-D4": 0.74, "B2GP-PLYP-D3(BJ)": 0.66}, {"member": "e⁻ + TiCl3(OtBu) → TiCl2(OtBu) + Cl⁻ (X = OtBu, tert-butoxo)", "ωB97M-V": 0.25, "PBE0-D3(BJ)": 0.47, "r²SCAN-D4": 0.75, "B2GP-PLYP-D3(BJ)": 0.69}, {"member": "e⁻ + TiCl3(OCH2CF3) → TiCl2(OCH2CF3) + Cl⁻ (X = OCH2CF3, 2,2,2-trifluoroethoxo)", "ωB97M-V": 0.15, "PBE0-D3(BJ)": 0.37, "r²SCAN-D4": 0.67, "B2GP-PLYP-D3(BJ)": 0.57}, {"member": "e⁻ + TiCl3(OPh) → TiCl2(OPh) + Cl⁻ (X = OPh, phenoxo)", "ωB97M-V": 0.16, "PBE0-D3(BJ)": 0.4, "r²SCAN-D4": 0.69, "B2GP-PLYP-D3(BJ)": 0.62}, {"member": "e⁻ + TiCl3(OSiH3) → TiCl2(OSiH3) + Cl⁻ (X = OSiH3, siloxo)", "note": "ωB97M-V is 0.36 eV from CCSD(T) for this value, so the main value is unsure.", "ωB97M-V": 0.18, "PBE0-D3(BJ)": 0.41, "r²SCAN-D4": 0.7, "B2GP-PLYP-D3(BJ)": 0.6, "CCSD(T)": 0.54}, {"member": "e⁻ + TiCl3(OSiMe3) → TiCl2(OSiMe3) + Cl⁻ (X = OSiMe3, trimethylsiloxo)", "ωB97M-V": 0.22, "PBE0-D3(BJ)": 0.45, "r²SCAN-D4": 0.72, "B2GP-PLYP-D3(BJ)": 0.65}, {"member": "e⁻ + TiCl3(SMe) → TiCl2(SMe) + Cl⁻ (X = SMe, methanethiolato)", "note": "ωB97M-V is 0.43 eV from CCSD(T) for this value, so the main value is unsure. CCSD(T) is unsure, since its triples move it by 0.63 eV for this value.", "ωB97M-V": 0.24, "PBE0-D3(BJ)": 0.46, "r²SCAN-D4": 0.75, "B2GP-PLYP-D3(BJ)": 0.76, "CCSD(T)": 0.67}, {"member": "e⁻ + TiCl3(StBu) → TiCl2(StBu) + Cl⁻ (X = StBu, tert-butanethiolato)", "note": "TiCl2(StBu) has 1 further Ti–C contact at a bonding distance (2.47 Å).", "ωB97M-V": 0.13, "PBE0-D3(BJ)": 0.37, "r²SCAN-D4": 0.71, "B2GP-PLYP-D3(BJ)": 0.7}, {"member": "e⁻ + TiCl3(O2CH) → TiCl2(O2CH) + Cl⁻ (X = O2CH, formato)", "note": "ωB97M-V is 0.40 eV from CCSD(T) for this value, so the main value is unsure. CCSD(T) is unsure, since its triples move it by 0.68 eV for this value.", "ωB97M-V": -0.58, "PBE0-D3(BJ)": -0.32, "r²SCAN-D4": 0.06, "B2GP-PLYP-D3(BJ)": -0.12, "CCSD(T)": -0.17}, {"member": "e⁻ + TiCl3(OAc) → TiCl2(OAc) + Cl⁻ (X = OAc, acetato)", "note": "ωB97M-V is 0.39 eV from CCSD(T) for this value, so the main value is unsure. CCSD(T) is unsure, since its triples move it by 0.67 eV for this value.", "ωB97M-V": -0.56, "PBE0-D3(BJ)": -0.3, "r²SCAN-D4": 0.08, "B2GP-PLYP-D3(BJ)": -0.11, "CCSD(T)": -0.16}, {"member": "e⁻ + TiCl3(acac) → TiCl2(acac) + Cl⁻ (X = acac, acetylacetonato)", "ωB97M-V": -0.72, "PBE0-D3(BJ)": -0.54, "r²SCAN-D4": -0.29, "B2GP-PLYP-D3(BJ)": -0.25}, {"member": "e⁻ + TiCl3(hfac) → TiCl2(hfac) + Cl⁻ (X = hfac, hexafluoroacetylacetonato)", "ωB97M-V": -0.73, "PBE0-D3(BJ)": -0.62, "r²SCAN-D4": -0.47, "B2GP-PLYP-D3(BJ)": -0.24}, {"member": "e⁻ + TiCl3(Me-amd) → TiCl2(Me-amd) + Cl⁻ (X = Me-amd, N,N'-dimethylacetamidinato)", "ωB97M-V": -0.42, "PBE0-D3(BJ)": -0.2, "r²SCAN-D4": 0.13, "B2GP-PLYP-D3(BJ)": 0.04}, {"member": "e⁻ + TiCl3(dmae) → TiCl2(dmae) + Cl⁻ (X = dmae, 2-dimethylaminoethoxo)", "ωB97M-V": -0.3, "PBE0-D3(BJ)": -0.05, "r²SCAN-D4": 0.34, "B2GP-PLYP-D3(BJ)": 0.16}, {"member": "e⁻ + TiCl3(dmp) → TiCl2(dmp) + Cl⁻ (X = dmp, 3-dimethylaminopropyl)", "ωB97M-V": -0.15, "PBE0-D3(BJ)": 0.04, "r²SCAN-D4": 0.36, "B2GP-PLYP-D3(BJ)": 0.26}], "agreement": {"margin": 0.05, "all methods": {"on_each_member's_sign": {"agree": 37, "disagree": 8, "too_close_to_tell": 4}, "on_each_pair's_order": {"agree": 941, "disagree": 8, "too_close_to_tell": 227}}, "PBE0-D3(BJ) against ωB97M-V": {"on_each_member's_sign": {"agree": 41, "disagree": 1, "too_close_to_tell": 7}, "on_each_pair's_order": {"agree": 1026, "disagree": 0, "too_close_to_tell": 150}, "mean_difference": 0.207, "mean_absolute_difference_as_percent_of_the_mean_size": 66.6, "mean_absolute_difference_in_changes_between_members_as_percent_of_their_mean_size": 10.3}, "r²SCAN-D4 against ωB97M-V": {"on_each_member's_sign": {"agree": 37, "disagree": 8, "too_close_to_tell": 4}, "on_each_pair's_order": {"agree": 980, "disagree": 0, "too_close_to_tell": 196}, "mean_difference": 0.488, "mean_absolute_difference_as_percent_of_the_mean_size": 157.1, "mean_absolute_difference_in_changes_between_members_as_percent_of_their_mean_size": 21.8}, "B2GP-PLYP-D3(BJ) against ωB97M-V": {"on_each_member's_sign": {"agree": 39, "disagree": 5, "too_close_to_tell": 5}, "on_each_pair's_order": {"agree": 994, "disagree": 6, "too_close_to_tell": 176}, "mean_difference": 0.444, "mean_absolute_difference_as_percent_of_the_mean_size": 142.8, "mean_absolute_difference_in_changes_between_members_as_percent_of_their_mean_size": 15.0}, "CCSD(T) against ωB97M-V": {"on_each_member's_sign": {"agree": 20, "disagree": 1, "too_close_to_tell": 3}, "on_each_pair's_order": {"agree": 231, "disagree": 0, "too_close_to_tell": 45}, "mean_difference": 0.386, "mean_absolute_difference_as_percent_of_the_mean_size": 134.4, "mean_absolute_difference_in_changes_between_members_as_percent_of_their_mean_size": 10.5}}}, {"quantity": "the threshold at 0 K of dissociative ionisation, in eV", "methods_and_checks": ["A threshold is the least energy that an electron has to bring for the parts at rest, with no barrier or resonance calculated, and a negative one means that the step gives out energy. Single points in PySCF, in a triple-zeta basis with diffuse functions (quadruple zeta for CCSD(T)), on ωB97X-D3(BJ) structures, with a shared spin–orbit shift and, unless the value is vertical, zero-point energy. A member may never have been made. Each ion has the lowest form that any start reached. Other isomers weren't searched for, and may lie lower. The check that follows covers only the members that are marked as within it. On 16 measured thresholds of dissociative ionisation (of halomethanes, three hydrides and three carbonyls), ωB97M-V is off by a mean of 0.25 eV (2.1%), which passes the limit of 3% that was set beforehand, as do its trends."], "members": [{"member": "e⁻ + TiCpCl3 → TiCpCl2⁺ + Cl + 2 e⁻ (X = Cp)", "ωB97M-V": 11.29, "PBE0-D3(BJ)": 11.28, "r²SCAN-D4": 11.4, "B2GP-PLYP-D3(BJ)": 11.33}, {"member": "e⁻ + Ti(MeCp)Cl3 → Ti(MeCp)Cl2⁺ + Cl + 2 e⁻ (X = MeCp, methylcyclopentadienyl)", "ωB97M-V": 11.18, "PBE0-D3(BJ)": 11.15, "r²SCAN-D4": 11.26, "B2GP-PLYP-D3(BJ)": 11.22}, {"member": "e⁻ + Ti(allyl)Cl3 → Ti(allyl)Cl2⁺ + Cl + 2 e⁻ (X = allyl, allyl)", "ωB97M-V": 11.06, "PBE0-D3(BJ)": 11.08, "r²SCAN-D4": 11.17, "B2GP-PLYP-D3(BJ)": 11.14, "CCSD(T)": 11.17}, {"member": "e⁻ + TiHCl3 → TiHCl2⁺ + Cl + 2 e⁻ (X = H)", "note": "The triplet of TiHCl2⁺ lies too close to its singlet to be sure of its spin.", "ωB97M-V": 12.82, "PBE0-D3(BJ)": 12.81, "r²SCAN-D4": 12.89, "B2GP-PLYP-D3(BJ)": 12.85, "CCSD(T)": 12.87}, {"member": "e⁻ + TiMeCl3 → TiMeCl2⁺ + Cl + 2 e⁻ (X = Me)", "ωB97M-V": 12.43, "PBE0-D3(BJ)": 12.4, "r²SCAN-D4": 12.47, "B2GP-PLYP-D3(BJ)": 12.48, "CCSD(T)": 12.51}, {"member": "e⁻ + TiEtCl3 → TiEtCl2⁺ + Cl + 2 e⁻ (X = Et)", "ωB97M-V": 11.8, "PBE0-D3(BJ)": 11.77, "r²SCAN-D4": 11.85, "B2GP-PLYP-D3(BJ)": 11.83, "CCSD(T)": 11.87}, {"member": "e⁻ + Ti(iPr)Cl3 → Ti(iPr)Cl2⁺ + Cl + 2 e⁻ (X = iPr, isopropyl)", "ωB97M-V": 11.67, "PBE0-D3(BJ)": 11.63, "r²SCAN-D4": 11.72, "B2GP-PLYP-D3(BJ)": 11.72, "CCSD(T)": 11.77}, {"member": "e⁻ + Ti(tBu)Cl3 → Ti(tBu)Cl2⁺ + Cl + 2 e⁻ (X = tBu, tert-butyl)", "ωB97M-V": 11.36, "PBE0-D3(BJ)": 11.3, "r²SCAN-D4": 11.39, "B2GP-PLYP-D3(BJ)": 11.39}, {"member": "e⁻ + Ti(CH2tBu)Cl3 → Ti(CH2tBu)Cl2⁺ (rearranged) + Cl + 2 e⁻ (X = CH2tBu, neopentyl)", "note": "Ti(CH2tBu)Cl2⁺ has 1 new Ti–C contact at a bonding distance (2.41 Å). So this value isn't comparable with an intact ion's.", "ωB97M-V": 11.19, "PBE0-D3(BJ)": 11.12, "r²SCAN-D4": 11.2, "B2GP-PLYP-D3(BJ)": 11.16}, {"member": "e⁻ + Ti(CH2SiMe3)Cl3 → Ti(CH2SiMe3)Cl2⁺ (rearranged) + Cl + 2 e⁻ (X = CH2SiMe3, trimethylsilylmethyl)", "note": "Ti(CH2SiMe3)Cl2⁺ has 1 new Ti–C contact at a bonding distance (2.18 Å). So this value isn't comparable with an intact ion's.", "ωB97M-V": 10.96, "PBE0-D3(BJ)": 10.86, "r²SCAN-D4": 10.94, "B2GP-PLYP-D3(BJ)": 10.91}, {"member": "e⁻ + Ti(CH2Ph)Cl3 → Ti(CH2Ph)Cl2⁺ (rearranged) + Cl + 2 e⁻ (X = CH2Ph, benzyl)", "note": "Ti(CH2Ph)Cl2⁺ has 5 new Ti–C contacts at a bonding distance (2.39, 2.45, 2.52 Å). So this value isn't comparable with an intact ion's.", "ωB97M-V": 10.56, "PBE0-D3(BJ)": 10.61, "r²SCAN-D4": 10.71, "B2GP-PLYP-D3(BJ)": 10.43}, {"member": "e⁻ + Ti(vinyl)Cl3 → Ti(vinyl)Cl2⁺ + Cl + 2 e⁻ (X = vinyl, vinyl)", "ωB97M-V": 11.82, "PBE0-D3(BJ)": 11.83, "r²SCAN-D4": 11.9, "B2GP-PLYP-D3(BJ)": 11.87, "CCSD(T)": 11.91}, {"member": "e⁻ + TiPhCl3 → TiPhCl2⁺ (rearranged) + Cl + 2 e⁻ (X = Ph)", "note": "TiPhCl2⁺ has 1 new Ti–C contact at a bonding distance (2.28 Å) and 1 new Ti–H contact at a bonding distance (2.12 Å). So this value isn't comparable with an intact ion's.", "ωB97M-V": 11.67, "PBE0-D3(BJ)": 11.63, "r²SCAN-D4": 11.68, "B2GP-PLYP-D3(BJ)": 11.67}, {"member": "e⁻ + Ti(SiH3)Cl3 → Ti(SiH3)Cl2⁺ (rearranged) + Cl + 2 e⁻ (X = SiH3, silyl)", "note": "Ti(SiH3)Cl2⁺ has 1 new Ti–H contact at a bonding distance (2.02 Å) and 1 new Si–Cl contact at a bonding distance (2.10 Å). So this value isn't comparable with an intact ion's. ωB97M-V is 0.62 eV from CCSD(T) for this value, so the main value is unsure. CCSD(T) is unsure, since its triples move it by 0.83 eV for this value.", "ωB97M-V": 11.71, "PBE0-D3(BJ)": 11.94, "r²SCAN-D4": 12.42, "B2GP-PLYP-D3(BJ)": 12.18, "CCSD(T)": 12.33}, {"member": "e⁻ + Ti(SiMe3)Cl3 → Ti(SiMe3)Cl2⁺ (rearranged) + Cl + 2 e⁻ (X = SiMe3, trimethylsilyl)", "note": "Ti(SiMe3)Cl2⁺ has 1 new Ti–C contact at a bonding distance (2.43 Å) and 1 new Si–Cl contact at a bonding distance (2.16 Å). So this value isn't comparable with an intact ion's. The methods disagree on the spin of Ti(SiMe3)Cl2⁺: the singlet is lower in r²SCAN-D4, by up to 0.17 eV. The relaxed Ti(SiMe3)Cl2⁺ is taken as the triplet in every method.", "ωB97M-V": 10.94, "PBE0-D3(BJ)": 11.11, "r²SCAN-D4": 11.54, "B2GP-PLYP-D3(BJ)": 11.35}, {"member": "e⁻ + Ti(SiCl3)Cl3 → Ti(SiCl3)Cl2⁺ + Cl + 2 e⁻ (X = SiCl3, trichlorosilyl)", "note": "The methods disagree on the spin of Ti(SiCl3)Cl2⁺: the triplet is lower in ωB97M-V, by up to 0.05 eV. The relaxed Ti(SiCl3)Cl2⁺ is taken as the singlet in every method.", "ωB97M-V": 11.63, "PBE0-D3(BJ)": 11.62, "r²SCAN-D4": 11.65, "B2GP-PLYP-D3(BJ)": 11.6}, {"member": "e⁻ + Ti(GeH3)Cl3 → Ti(GeH3)Cl2⁺ (rearranged) + Cl + 2 e⁻ (X = GeH3, germyl)", "note": "Ti(GeH3)Cl2⁺ has 1 new Ti–H contact at a bonding distance (1.88 Å). So this value isn't comparable with an intact ion's. The methods disagree on the spin of Ti(GeH3)Cl2⁺: the triplet is lower in ωB97M-V, by up to 0.14 eV. The relaxed Ti(GeH3)Cl2⁺ is taken as the singlet in every method.", "ωB97M-V": 12.01, "PBE0-D3(BJ)": 12.01, "r²SCAN-D4": 12.1, "B2GP-PLYP-D3(BJ)": 12.02, "CCSD(T)": 12.05}, {"member": "e⁻ + TiFCl3 → TiFCl2⁺ + Cl + 2 e⁻ (X = F)", "ωB97M-V": 12.97, "PBE0-D3(BJ)": 12.95, "r²SCAN-D4": 13.01, "B2GP-PLYP-D3(BJ)": 12.97, "CCSD(T)": 13.03}, {"member": "e⁻ + TiCl4 → TiCl3⁺ + Cl + 2 e⁻ (X = Cl)", "ωB97M-V": 12.79, "PBE0-D3(BJ)": 12.77, "r²SCAN-D4": 12.82, "B2GP-PLYP-D3(BJ)": 12.77, "CCSD(T)": 12.82}, {"member": "e⁻ + TiCl3Br → TiCl2Br⁺ + Cl + 2 e⁻ (X = Br)", "ωB97M-V": 12.7, "PBE0-D3(BJ)": 12.67, "r²SCAN-D4": 12.72, "B2GP-PLYP-D3(BJ)": 12.65, "CCSD(T)": 12.71}, {"member": "e⁻ + TiCl3I → TiCl2I⁺ + Cl + 2 e⁻ (X = I)", "ωB97M-V": 12.57, "PBE0-D3(BJ)": 12.52, "r²SCAN-D4": 12.56, "B2GP-PLYP-D3(BJ)": 12.45, "CCSD(T)": 12.52}, {"member": "e⁻ + TiCl3(NCO) → TiCl2(NCO)⁺ + Cl + 2 e⁻ (X = NCO, isocyanato)", "ωB97M-V": 12.56, "PBE0-D3(BJ)": 12.55, "r²SCAN-D4": 12.6, "B2GP-PLYP-D3(BJ)": 12.54, "CCSD(T)": 12.59}, {"member": "e⁻ + TiCl3(NH2) → TiCl2(NH2)⁺ + Cl + 2 e⁻ (X = NH2, amido)", "ωB97M-V": 12.06, "PBE0-D3(BJ)": 12.05, "r²SCAN-D4": 12.11, "B2GP-PLYP-D3(BJ)": 12.04, "CCSD(T)": 12.11}, {"member": "e⁻ + TiCl3(NHMe) → TiCl2(NHMe)⁺ + Cl + 2 e⁻ (X = NHMe, methylamido)", "ωB97M-V": 11.86, "PBE0-D3(BJ)": 11.83, "r²SCAN-D4": 11.89, "B2GP-PLYP-D3(BJ)": 11.83, "CCSD(T)": 11.91}, {"member": "e⁻ + TiCl3(NHtBu) → TiCl2(NHtBu)⁺ (rearranged) + Cl + 2 e⁻ (X = NHtBu, tert-butylamido)", "note": "TiCl2(NHtBu)⁺ has 1 new Ti–C contact at a bonding distance (2.26 Å). So this value isn't comparable with an intact ion's.", "ωB97M-V": 11.49, "PBE0-D3(BJ)": 11.41, "r²SCAN-D4": 11.49, "B2GP-PLYP-D3(BJ)": 11.47}, {"member": "e⁻ + TiCl3(NMe2) → TiCl2(NMe2)⁺ + Cl + 2 e⁻ (X = NMe2, dimethylamido)", "ωB97M-V": 11.71, "PBE0-D3(BJ)": 11.68, "r²SCAN-D4": 11.75, "B2GP-PLYP-D3(BJ)": 11.66, "CCSD(T)": 11.75}, {"member": "e⁻ + TiCl3(NEtMe) → TiCl2(NEtMe)⁺ (rearranged) + Cl + 2 e⁻ (X = NEtMe, ethylmethylamido)", "note": "TiCl2(NEtMe)⁺ has 2 new Ti–C contacts at a bonding distance (2.31, 2.45 Å). So this value isn't comparable with an intact ion's.", "ωB97M-V": 11.49, "PBE0-D3(BJ)": 11.41, "r²SCAN-D4": 11.49, "B2GP-PLYP-D3(BJ)": 11.46}, {"member": "e⁻ + TiCl3(NEt2) → TiCl2(NEt2)⁺ (rearranged) + Cl + 2 e⁻ (X = NEt2, diethylamido)", "note": "TiCl2(NEt2)⁺ has 2 new Ti–C contacts at a bonding distance (2.31, 2.44 Å). So this value isn't comparable with an intact ion's.", "ωB97M-V": 11.43, "PBE0-D3(BJ)": 11.35, "r²SCAN-D4": 11.42, "B2GP-PLYP-D3(BJ)": 11.39}, {"member": "e⁻ + TiCl3(NC4H8) → TiCl2(NC4H8)⁺ + Cl + 2 e⁻ (X = NC4H8, pyrrolidino)", "ωB97M-V": 11.57, "PBE0-D3(BJ)": 11.54, "r²SCAN-D4": 11.59, "B2GP-PLYP-D3(BJ)": 11.52}, {"member": "e⁻ + TiCl3(NSi2H6) → TiCl2(NSi2H6)⁺ (rearranged) + Cl + 2 e⁻ (X = NSi2H6, disilylamido)", "note": "TiCl2(NSi2H6)⁺ has 2 new Ti–Si contacts at a bonding distance (2.66 Å) and 2 new Ti–H contacts at a bonding distance (1.95 Å). So this value isn't comparable with an intact ion's.", "ωB97M-V": 11.36, "PBE0-D3(BJ)": 11.3, "r²SCAN-D4": 11.39, "B2GP-PLYP-D3(BJ)": 11.33, "CCSD(T)": 11.39}, {"member": "e⁻ + TiCl3(hmds) → TiCl2(hmds)⁺ (rearranged) + Cl + 2 e⁻ (X = hmds, bis(trimethylsilyl)amido)", "note": "TiCl2(hmds)⁺ has 1 stretched or broken Ti–C bond (3.49 Å). So this value isn't comparable with an intact ion's.", "ωB97M-V": 10.51, "PBE0-D3(BJ)": 10.4, "r²SCAN-D4": 10.49, "B2GP-PLYP-D3(BJ)": 10.47}, {"member": "e⁻ + TiCl3(OH) → TiCl2(OH)⁺ + Cl + 2 e⁻ (X = OH, hydroxo)", "ωB97M-V": 12.39, "PBE0-D3(BJ)": 12.37, "r²SCAN-D4": 12.44, "B2GP-PLYP-D3(BJ)": 12.38, "CCSD(T)": 12.43}, {"member": "e⁻ + TiCl3(OEt) → TiCl2(OEt)⁺ + Cl + 2 e⁻ (X = OEt, ethoxo)", "ωB97M-V": 12.03, "PBE0-D3(BJ)": 12.0, "r²SCAN-D4": 12.04, "B2GP-PLYP-D3(BJ)": 11.98, "CCSD(T)": 12.06}, {"member": "e⁻ + TiCl3(OtBu) → TiCl2(OtBu)⁺ + Cl + 2 e⁻ (X = OtBu, tert-butoxo)", "ωB97M-V": 11.89, "PBE0-D3(BJ)": 11.85, "r²SCAN-D4": 11.89, "B2GP-PLYP-D3(BJ)": 11.84}, {"member": "e⁻ + TiCl3(OPh) → TiCl2(OPh)⁺ + Cl + 2 e⁻ (X = OPh, phenoxo)", "note": "The triplet of TiCl2(OPh)⁺ lies too close to its singlet to be sure of its spin.", "ωB97M-V": 12.04, "PBE0-D3(BJ)": 11.94, "r²SCAN-D4": 11.95, "B2GP-PLYP-D3(BJ)": 11.91}, {"member": "e⁻ + TiCl3(OSiH3) → TiCl2(OSiH3)⁺ + Cl + 2 e⁻ (X = OSiH3, siloxo)", "ωB97M-V": 12.25, "PBE0-D3(BJ)": 12.22, "r²SCAN-D4": 12.29, "B2GP-PLYP-D3(BJ)": 12.22, "CCSD(T)": 12.29}, {"member": "e⁻ + TiCl3(OSiMe3) → TiCl2(OSiMe3)⁺ (rearranged) + Cl + 2 e⁻ (X = OSiMe3, trimethylsiloxo)", "note": "TiCl2(OSiMe3)⁺ has 1 new Ti–C contact at a bonding distance (2.21 Å) and 1 new Ti–Si contact at a bonding distance (2.61 Å). So this value isn't comparable with an intact ion's.", "ωB97M-V": 11.55, "PBE0-D3(BJ)": 11.46, "r²SCAN-D4": 11.54, "B2GP-PLYP-D3(BJ)": 11.53}, {"member": "e⁻ + TiCl3(SMe) → TiCl2(SMe)⁺ (rearranged) + Cl + 2 e⁻ (X = SMe, methanethiolato)", "note": "TiCl2(SMe)⁺ has 1 new Ti–H contact at a bonding distance (2.19 Å). So this value isn't comparable with an intact ion's.", "ωB97M-V": 12.14, "PBE0-D3(BJ)": 12.12, "r²SCAN-D4": 12.18, "B2GP-PLYP-D3(BJ)": 12.12, "CCSD(T)": 12.17}, {"member": "e⁻ + TiCl3(StBu) → TiCl2(StBu)⁺ + Cl + 2 e⁻ (X = StBu, tert-butanethiolato)", "ωB97M-V": 11.41, "PBE0-D3(BJ)": 11.35, "r²SCAN-D4": 11.43, "B2GP-PLYP-D3(BJ)": 11.36}, {"member": "e⁻ + TiCl3(O2CH) → TiCl2(O2CH)⁺ + Cl + 2 e⁻ (X = O2CH, formato)", "ωB97M-V": 11.5, "PBE0-D3(BJ)": 11.48, "r²SCAN-D4": 11.57, "B2GP-PLYP-D3(BJ)": 11.54, "CCSD(T)": 11.56}, {"member": "e⁻ + TiCl3(OAc) → TiCl2(OAc)⁺ + Cl + 2 e⁻ (X = OAc, acetato)", "ωB97M-V": 11.15, "PBE0-D3(BJ)": 11.12, "r²SCAN-D4": 11.19, "B2GP-PLYP-D3(BJ)": 11.19, "CCSD(T)": 11.22}, {"member": "e⁻ + TiCl3(acac) → TiCl2(acac)⁺ + Cl + 2 e⁻ (X = acac, acetylacetonato)", "ωB97M-V": 9.92, "PBE0-D3(BJ)": 9.88, "r²SCAN-D4": 9.95, "B2GP-PLYP-D3(BJ)": 9.93}, {"member": "e⁻ + TiCl3(hfac) → TiCl2(hfac)⁺ + Cl + 2 e⁻ (X = hfac, hexafluoroacetylacetonato)", "ωB97M-V": 10.85, "PBE0-D3(BJ)": 10.81, "r²SCAN-D4": 10.87, "B2GP-PLYP-D3(BJ)": 10.88}, {"member": "e⁻ + TiCl3(Me-amd) → TiCl2(Me-amd)⁺ + Cl + 2 e⁻ (X = Me-amd, N,N'-dimethylacetamidinato)", "ωB97M-V": 10.18, "PBE0-D3(BJ)": 10.11, "r²SCAN-D4": 10.19, "B2GP-PLYP-D3(BJ)": 10.15}, {"member": "e⁻ + TiCl3(dmae) → TiCl2(dmae)⁺ + Cl + 2 e⁻ (X = dmae, 2-dimethylaminoethoxo)", "ωB97M-V": 10.2, "PBE0-D3(BJ)": 10.15, "r²SCAN-D4": 10.23, "B2GP-PLYP-D3(BJ)": 10.15}, {"member": "e⁻ + TiCl3(dmp) → TiCl2(dmp)⁺ + Cl + 2 e⁻ (X = dmp, 3-dimethylaminopropyl)", "ωB97M-V": 10.13, "PBE0-D3(BJ)": 10.06, "r²SCAN-D4": 10.14, "B2GP-PLYP-D3(BJ)": 10.11}], "agreement": {"margin": 0.05, "all methods": {"on_each_member's_sign": {"agree": 46, "disagree": 0}, "on_each_pair's_order": {"agree": 954, "disagree": 19, "too_close_to_tell": 62}}, "PBE0-D3(BJ) against ωB97M-V": {"on_each_member's_sign": {"agree": 46, "disagree": 0}, "on_each_pair's_order": {"agree": 980, "disagree": 4, "too_close_to_tell": 51}, "mean_difference": -0.0283, "mean_absolute_difference_as_percent_of_the_mean_size": 0.4, "mean_absolute_difference_in_changes_between_members_as_percent_of_their_mean_size": 6.4}, "r²SCAN-D4 against ωB97M-V": {"on_each_member's_sign": {"agree": 46, "disagree": 0}, "on_each_pair's_order": {"agree": 958, "disagree": 19, "too_close_to_tell": 58}, "mean_difference": 0.0591, "mean_absolute_difference_as_percent_of_the_mean_size": 0.6, "mean_absolute_difference_in_changes_between_members_as_percent_of_their_mean_size": 11.0}, "B2GP-PLYP-D3(BJ) against ωB97M-V": {"on_each_member's_sign": {"agree": 46, "disagree": 0}, "on_each_pair's_order": {"agree": 966, "disagree": 13, "too_close_to_tell": 56}, "mean_difference": 0.00413, "mean_absolute_difference_as_percent_of_the_mean_size": 0.5, "mean_absolute_difference_in_changes_between_members_as_percent_of_their_mean_size": 10.2}, "CCSD(T) against ωB97M-V": {"on_each_member's_sign": {"agree": 23, "disagree": 0}, "on_each_pair's_order": {"agree": 231, "disagree": 7, "too_close_to_tell": 15}, "mean_difference": 0.073, "mean_absolute_difference_as_percent_of_the_mean_size": 0.6, "mean_absolute_difference_in_changes_between_members_as_percent_of_their_mean_size": 13.1}}}, {"quantity": "the threshold at 0 K of dissociative attachment, with the electron on what remains, in eV", "methods_and_checks": ["A threshold is the least energy that an electron has to bring for the parts at rest, with no barrier or resonance calculated, and a negative one means that the step gives out energy. Single points in PySCF, in a triple-zeta basis with diffuse functions (quadruple zeta for CCSD(T)), on ωB97X-D3(BJ) structures, with a shared spin–orbit shift and, unless the value is vertical, zero-point energy. A member may never have been made. Each ion has the lowest form that any start reached. Other isomers weren't searched for, and may lie lower. Thresholds of attachment aren't checked against measurements."], "members": [{"member": "e⁻ + TiCpCl3 → TiCpCl2⁻ + Cl (X = Cp)", "ωB97M-V": 1.84, "PBE0-D3(BJ)": 2.11, "r²SCAN-D4": 2.5, "B2GP-PLYP-D3(BJ)": 2.51}, {"member": "e⁻ + Ti(MeCp)Cl3 → Ti(MeCp)Cl2⁻ + Cl (X = MeCp, methylcyclopentadienyl)", "ωB97M-V": 1.92, "PBE0-D3(BJ)": 2.2, "r²SCAN-D4": 2.58, "B2GP-PLYP-D3(BJ)": 2.62}, {"member": "e⁻ + Ti(allyl)Cl3 → Ti(allyl)Cl2⁻ + Cl (X = allyl, allyl)", "note": "The triplet of Ti(allyl)Cl2⁻ lies too close to its singlet to be sure of its spin.", "ωB97M-V": 1.86, "PBE0-D3(BJ)": 2.09, "r²SCAN-D4": 2.38, "B2GP-PLYP-D3(BJ)": 2.18, "CCSD(T)": 1.99}, {"member": "e⁻ + TiHCl3 → TiHCl2⁻ + Cl (X = H)", "note": "ωB97M-V is 0.49 eV from CCSD(T) for this value, so the main value is unsure. CCSD(T) is unsure, since its triples move it by 0.78 eV for this value.", "ωB97M-V": 2.1, "PBE0-D3(BJ)": 2.31, "r²SCAN-D4": 2.76, "B2GP-PLYP-D3(BJ)": 2.54, "CCSD(T)": 2.59}, {"member": "e⁻ + TiMeCl3 → TiMeCl2⁻ + Cl (X = Me)", "note": "ωB97M-V is 0.47 eV from CCSD(T) for this value, so the main value is unsure. CCSD(T) is unsure, since its triples move it by 0.76 eV for this value.", "ωB97M-V": 2.41, "PBE0-D3(BJ)": 2.64, "r²SCAN-D4": 3.1, "B2GP-PLYP-D3(BJ)": 2.86, "CCSD(T)": 2.88}, {"member": "e⁻ + TiEtCl3 → TiEtCl2⁻ (rearranged) + Cl (X = Et)", "note": "TiEtCl2⁻ has 1 stretched or broken Ti–H bond (3.30 Å). So this value isn't comparable with an intact ion's. ωB97M-V is 0.47 eV from CCSD(T) for this value, so the main value is unsure. CCSD(T) is unsure, since its triples move it by 0.75 eV for this value.", "ωB97M-V": 2.55, "PBE0-D3(BJ)": 2.77, "r²SCAN-D4": 3.21, "B2GP-PLYP-D3(BJ)": 3.01, "CCSD(T)": 3.02}, {"member": "e⁻ + Ti(iPr)Cl3 → Ti(iPr)Cl2⁻ (rearranged) + Cl (X = iPr, isopropyl)", "note": "Ti(iPr)Cl2⁻ has 1 stretched or broken Ti–H bond (3.26 Å). So this value isn't comparable with an intact ion's. ωB97M-V is 0.48 eV from CCSD(T) for this value, so the main value is unsure. CCSD(T) is unsure, since its triples move it by 0.75 eV for this value.", "ωB97M-V": 2.62, "PBE0-D3(BJ)": 2.83, "r²SCAN-D4": 3.25, "B2GP-PLYP-D3(BJ)": 3.09, "CCSD(T)": 3.1}, {"member": "e⁻ + Ti(tBu)Cl3 → Ti(tBu)Cl2⁻ (rearranged) + Cl (X = tBu, tert-butyl)", "note": "Ti(tBu)Cl2⁻ has 1 stretched or broken Ti–H bond (3.21 Å). So this value isn't comparable with an intact ion's.", "ωB97M-V": 2.61, "PBE0-D3(BJ)": 2.81, "r²SCAN-D4": 3.22, "B2GP-PLYP-D3(BJ)": 3.09}, {"member": "e⁻ + Ti(CH2tBu)Cl3 → Ti(CH2tBu)Cl2⁻ (rearranged) + Cl (X = CH2tBu, neopentyl)", "note": "Ti(CH2tBu)Cl2⁻ has 1 stretched or broken Ti–C bond (3.60 Å). So this value isn't comparable with an intact ion's.", "ωB97M-V": 2.38, "PBE0-D3(BJ)": 2.62, "r²SCAN-D4": 3.05, "B2GP-PLYP-D3(BJ)": 2.86}, {"member": "e⁻ + Ti(CH2SiMe3)Cl3 → Ti(CH2SiMe3)Cl2⁻ + Cl (X = CH2SiMe3, trimethylsilylmethyl)", "ωB97M-V": 2.28, "PBE0-D3(BJ)": 2.53, "r²SCAN-D4": 2.98, "B2GP-PLYP-D3(BJ)": 2.78}, {"member": "e⁻ + Ti(CH2Ph)Cl3 → Ti(CH2Ph)Cl2⁻ + Cl (X = CH2Ph, benzyl)", "ωB97M-V": 2.19, "PBE0-D3(BJ)": 2.4, "r²SCAN-D4": 2.74, "B2GP-PLYP-D3(BJ)": 2.73}, {"member": "e⁻ + Ti(vinyl)Cl3 → Ti(vinyl)Cl2⁻ (rearranged) + Cl (X = vinyl, vinyl)", "note": "Ti(vinyl)Cl2⁻ has 1 stretched or broken Ti–H bond (3.23 Å). So this value isn't comparable with an intact ion's. ωB97M-V is 0.49 eV from CCSD(T) for this value, so the main value is unsure. CCSD(T) is unsure, since its triples move it by 0.82 eV for this value.", "ωB97M-V": 2.19, "PBE0-D3(BJ)": 2.43, "r²SCAN-D4": 2.87, "B2GP-PLYP-D3(BJ)": 2.71, "CCSD(T)": 2.68}, {"member": "e⁻ + TiPhCl3 → TiPhCl2⁻ + Cl (X = Ph)", "ωB97M-V": 2.1, "PBE0-D3(BJ)": 2.35, "r²SCAN-D4": 2.79, "B2GP-PLYP-D3(BJ)": 2.65}, {"member": "e⁻ + Ti(SiH3)Cl3 → Ti(SiH3)Cl2⁻ + Cl (X = SiH3, silyl)", "note": "ωB97M-V is 0.48 eV from CCSD(T) for this value, so the main value is unsure. CCSD(T) is unsure, since its triples move it by 0.75 eV for this value.", "ωB97M-V": 1.8, "PBE0-D3(BJ)": 1.98, "r²SCAN-D4": 2.41, "B2GP-PLYP-D3(BJ)": 2.3, "CCSD(T)": 2.27}, {"member": "e⁻ + Ti(SiMe3)Cl3 → Ti(SiMe3)Cl2⁻ + Cl (X = SiMe3, trimethylsilyl)", "ωB97M-V": 2.37, "PBE0-D3(BJ)": 2.52, "r²SCAN-D4": 2.88, "B2GP-PLYP-D3(BJ)": 2.8}, {"member": "e⁻ + Ti(SiCl3)Cl3 → Ti(SiCl3)Cl2⁻ + Cl (X = SiCl3, trichlorosilyl)", "ωB97M-V": 1.09, "PBE0-D3(BJ)": 1.36, "r²SCAN-D4": 1.75, "B2GP-PLYP-D3(BJ)": 1.69}, {"member": "e⁻ + Ti(GeH3)Cl3 → Ti(GeH3)Cl2⁻ + Cl (X = GeH3, germyl)", "note": "ωB97M-V is 0.51 eV from CCSD(T) for this value, so the main value is unsure. CCSD(T) is unsure, since its triples move it by 0.80 eV for this value.", "ωB97M-V": 1.65, "PBE0-D3(BJ)": 1.88, "r²SCAN-D4": 2.31, "B2GP-PLYP-D3(BJ)": 2.2, "CCSD(T)": 2.16}, {"member": "e⁻ + TiFCl3 → TiFCl2⁻ + Cl (X = F)", "note": "ωB97M-V is 0.45 eV from CCSD(T) for this value, so the main value is unsure. CCSD(T) is unsure, since its triples move it by 0.88 eV for this value.", "ωB97M-V": 1.83, "PBE0-D3(BJ)": 2.08, "r²SCAN-D4": 2.64, "B2GP-PLYP-D3(BJ)": 2.26, "CCSD(T)": 2.28}, {"member": "e⁻ + TiCl4 → TiCl3⁻ + Cl (X = Cl)", "note": "ωB97M-V is 0.57 eV from CCSD(T) for this value, so the main value is unsure. CCSD(T) is unsure, since its triples move it by 1.02 eV for this value.", "ωB97M-V": 1.43, "PBE0-D3(BJ)": 1.76, "r²SCAN-D4": 2.32, "B2GP-PLYP-D3(BJ)": 2.01, "CCSD(T)": 2.0}, {"member": "e⁻ + TiCl3Br → TiCl2Br⁻ + Cl (X = Br)", "note": "ωB97M-V is 0.60 eV from CCSD(T) for this value, so the main value is unsure. CCSD(T) is unsure, since its triples move it by 1.06 eV for this value.", "ωB97M-V": 1.33, "PBE0-D3(BJ)": 1.67, "r²SCAN-D4": 2.24, "B2GP-PLYP-D3(BJ)": 1.98, "CCSD(T)": 1.93}, {"member": "e⁻ + TiCl3I → TiCl2I⁻ + Cl (X = I)", "note": "ωB97M-V is 0.65 eV from CCSD(T) for this value, so the main value is unsure. CCSD(T) is unsure, since its triples move it by 1.11 eV for this value.", "ωB97M-V": 1.17, "PBE0-D3(BJ)": 1.55, "r²SCAN-D4": 2.11, "B2GP-PLYP-D3(BJ)": 1.92, "CCSD(T)": 1.83}, {"member": "e⁻ + TiCl3(NCO) → TiCl2(NCO)⁻ + Cl (X = NCO, isocyanato)", "note": "ωB97M-V is 0.50 eV from CCSD(T) for this value, so the main value is unsure. CCSD(T) is unsure, since its triples move it by 0.98 eV for this value.", "ωB97M-V": 1.48, "PBE0-D3(BJ)": 1.81, "r²SCAN-D4": 2.36, "B2GP-PLYP-D3(BJ)": 2.01, "CCSD(T)": 1.98}, {"member": "e⁻ + TiCl3(NH2) → TiCl2(NH2)⁻ + Cl (X = NH2, amido)", "note": "ωB97M-V is 0.47 eV from CCSD(T) for this value, so the main value is unsure. CCSD(T) is unsure, since its triples move it by 0.85 eV for this value.", "ωB97M-V": 2.48, "PBE0-D3(BJ)": 2.72, "r²SCAN-D4": 3.19, "B2GP-PLYP-D3(BJ)": 2.96, "CCSD(T)": 2.95}, {"member": "e⁻ + TiCl3(NHMe) → TiCl2(NHMe)⁻ + Cl (X = NHMe, methylamido)", "note": "ωB97M-V is 0.52 eV from CCSD(T) for this value, so the main value is unsure. CCSD(T) is unsure, since its triples move it by 0.87 eV for this value.", "ωB97M-V": 2.65, "PBE0-D3(BJ)": 2.89, "r²SCAN-D4": 3.38, "B2GP-PLYP-D3(BJ)": 3.19, "CCSD(T)": 3.17}, {"member": "e⁻ + TiCl3(NHtBu) → TiCl2(NHtBu)⁻ + Cl (X = NHtBu, tert-butylamido)", "ωB97M-V": 2.58, "PBE0-D3(BJ)": 2.83, "r²SCAN-D4": 3.27, "B2GP-PLYP-D3(BJ)": 3.15}, {"member": "e⁻ + TiCl3(NMe2) → TiCl2(NMe2)⁻ + Cl (X = NMe2, dimethylamido)", "note": "ωB97M-V is 0.55 eV from CCSD(T) for this value, so the main value is unsure. CCSD(T) is unsure, since its triples move it by 0.89 eV for this value.", "ωB97M-V": 2.68, "PBE0-D3(BJ)": 2.92, "r²SCAN-D4": 3.39, "B2GP-PLYP-D3(BJ)": 3.26, "CCSD(T)": 3.23}, {"member": "e⁻ + TiCl3(NEtMe) → TiCl2(NEtMe)⁻ + Cl (X = NEtMe, ethylmethylamido)", "ωB97M-V": 2.66, "PBE0-D3(BJ)": 2.88, "r²SCAN-D4": 3.33, "B2GP-PLYP-D3(BJ)": 3.25}, {"member": "e⁻ + TiCl3(NEt2) → TiCl2(NEt2)⁻ + Cl (X = NEt2, diethylamido)", "ωB97M-V": 2.64, "PBE0-D3(BJ)": 2.88, "r²SCAN-D4": 3.34, "B2GP-PLYP-D3(BJ)": 3.26}, {"member": "e⁻ + TiCl3(NC4H8) → TiCl2(NC4H8)⁻ + Cl (X = NC4H8, pyrrolidino)", "ωB97M-V": 2.7, "PBE0-D3(BJ)": 2.92, "r²SCAN-D4": 3.37, "B2GP-PLYP-D3(BJ)": 3.29}, {"member": "e⁻ + TiCl3(NSi2H6) → TiCl2(NSi2H6)⁻ + Cl (X = NSi2H6, disilylamido)", "note": "ωB97M-V is 0.53 eV from CCSD(T) for this value, so the main value is unsure. CCSD(T) is unsure, since its triples move it by 0.92 eV for this value.", "ωB97M-V": 1.95, "PBE0-D3(BJ)": 2.21, "r²SCAN-D4": 2.66, "B2GP-PLYP-D3(BJ)": 2.53, "CCSD(T)": 2.48}, {"member": "e⁻ + TiCl3(hmds) → TiCl2(hmds)⁻ (rearranged) + Cl (X = hmds, bis(trimethylsilyl)amido)", "note": "TiCl2(hmds)⁻ has 1 stretched or broken Ti–C bond (3.34 Å). So this value isn't comparable with an intact ion's.", "ωB97M-V": 2.12, "PBE0-D3(BJ)": 2.41, "r²SCAN-D4": 2.85, "B2GP-PLYP-D3(BJ)": 2.72}, {"member": "e⁻ + TiCl3(OH) → TiCl2(OH)⁻ + Cl (X = OH, hydroxo)", "note": "ωB97M-V is 0.45 eV from CCSD(T) for this value, so the main value is unsure. CCSD(T) is unsure, since its triples move it by 0.86 eV for this value. Its own record has more doubts.", "ωB97M-V": 2.26, "PBE0-D3(BJ)": 2.52, "r²SCAN-D4": 3.03, "B2GP-PLYP-D3(BJ)": 2.7, "CCSD(T)": 2.71}, {"member": "e⁻ + TiCl3(OEt) → TiCl2(OEt)⁻ + Cl (X = OEt, ethoxo)", "note": "ωB97M-V is 0.51 eV from CCSD(T) for this value, so the main value is unsure. CCSD(T) is unsure, since its triples move it by 0.89 eV for this value.", "ωB97M-V": 2.42, "PBE0-D3(BJ)": 2.67, "r²SCAN-D4": 3.17, "B2GP-PLYP-D3(BJ)": 2.96, "CCSD(T)": 2.93}, {"member": "e⁻ + TiCl3(OtBu) → TiCl2(OtBu)⁻ + Cl (X = OtBu, tert-butoxo)", "ωB97M-V": 2.46, "PBE0-D3(BJ)": 2.72, "r²SCAN-D4": 3.2, "B2GP-PLYP-D3(BJ)": 3.01}, {"member": "e⁻ + TiCl3(OPh) → TiCl2(OPh)⁻ + Cl (X = OPh, phenoxo)", "ωB97M-V": 1.96, "PBE0-D3(BJ)": 2.24, "r²SCAN-D4": 2.76, "B2GP-PLYP-D3(BJ)": 2.52}, {"member": "e⁻ + TiCl3(OSiH3) → TiCl2(OSiH3)⁻ + Cl (X = OSiH3, siloxo)", "note": "ωB97M-V is 0.48 eV from CCSD(T) for this value, so the main value is unsure. CCSD(T) is unsure, since its triples move it by 0.89 eV for this value.", "ωB97M-V": 2.02, "PBE0-D3(BJ)": 2.29, "r²SCAN-D4": 2.79, "B2GP-PLYP-D3(BJ)": 2.53, "CCSD(T)": 2.5}, {"member": "e⁻ + TiCl3(OSiMe3) → TiCl2(OSiMe3)⁻ + Cl (X = OSiMe3, trimethylsiloxo)", "ωB97M-V": 2.26, "PBE0-D3(BJ)": 2.53, "r²SCAN-D4": 3.01, "B2GP-PLYP-D3(BJ)": 2.76}, {"member": "e⁻ + TiCl3(SMe) → TiCl2(SMe)⁻ + Cl (X = SMe, methanethiolato)", "note": "ωB97M-V is 0.59 eV from CCSD(T) for this value, so the main value is unsure. CCSD(T) is unsure, since its triples move it by 1.01 eV for this value.", "ωB97M-V": 1.85, "PBE0-D3(BJ)": 2.15, "r²SCAN-D4": 2.65, "B2GP-PLYP-D3(BJ)": 2.51, "CCSD(T)": 2.44}, {"member": "e⁻ + TiCl3(StBu) → TiCl2(StBu)⁻ + Cl (X = StBu, tert-butanethiolato)", "note": "ωB97M-V lies 0.38 eV outside the other functionals' range for this value, so the main value is unsure. In smaller compounds of transition metals where it did so, CCSD(T) usually lay towards the others.", "ωB97M-V": 1.83, "PBE0-D3(BJ)": 2.21, "r²SCAN-D4": 2.75, "B2GP-PLYP-D3(BJ)": 2.56}, {"member": "e⁻ + TiCl3(O2CH) → TiCl2(O2CH)⁻ + Cl (X = O2CH, formato)", "note": "ωB97M-V is 0.59 eV from CCSD(T) for this value, so the main value is unsure. CCSD(T) is unsure, since its triples move it by 1.03 eV for this value.", "ωB97M-V": 1.33, "PBE0-D3(BJ)": 1.67, "r²SCAN-D4": 2.29, "B2GP-PLYP-D3(BJ)": 1.84, "CCSD(T)": 1.92}, {"member": "e⁻ + TiCl3(OAc) → TiCl2(OAc)⁻ + Cl (X = OAc, acetato)", "note": "ωB97M-V is 0.57 eV from CCSD(T) for this value, so the main value is unsure. CCSD(T) is unsure, since its triples move it by 1.03 eV for this value.", "ωB97M-V": 1.54, "PBE0-D3(BJ)": 1.88, "r²SCAN-D4": 2.5, "B2GP-PLYP-D3(BJ)": 2.05, "CCSD(T)": 2.11}, {"member": "e⁻ + TiCl3(acac) → TiCl2(acac)⁻ + Cl (X = acac, acetylacetonato)", "note": "The triplet of TiCl2(acac)⁻ lies too close to its singlet to be sure of its spin. In ωB97M-V, TiCl2(acac)⁻ is a mixture of spins (⟨S²⟩ is 0.81, against 0.00 for a pure singlet), and no energy is corrected for that.", "ωB97M-V": 1.43, "PBE0-D3(BJ)": 1.52, "r²SCAN-D4": 1.83, "B2GP-PLYP-D3(BJ)": 1.88}, {"member": "e⁻ + TiCl3(hfac) → TiCl2(hfac)⁻ + Cl (X = hfac, hexafluoroacetylacetonato)", "note": "In ωB97M-V, TiCl2(hfac)⁻ is a mixture of spins (⟨S²⟩ is 0.79, against 0.00 for a pure singlet), and no energy is corrected for that.", "ωB97M-V": -0.16, "PBE0-D3(BJ)": -0.08, "r²SCAN-D4": 0.16, "B2GP-PLYP-D3(BJ)": 0.36}, {"member": "e⁻ + TiCl3(Me-amd) → TiCl2(Me-amd)⁻ + Cl (X = Me-amd, N,N'-dimethylacetamidinato)", "note": "ωB97M-V lies 0.31 eV outside the other functionals' range for this value, so the main value is unsure. In smaller compounds of transition metals where it did so, CCSD(T) usually lay towards the others.", "ωB97M-V": 2.31, "PBE0-D3(BJ)": 2.62, "r²SCAN-D4": 3.08, "B2GP-PLYP-D3(BJ)": 2.9}, {"member": "e⁻ + TiCl3(dmae) → TiCl2(dmae)⁻ + Cl (X = dmae, 2-dimethylaminoethoxo)", "note": "ωB97M-V lies 0.30 eV outside the other functionals' range for this value, so the main value is unsure. In smaller compounds of transition metals where it did so, CCSD(T) usually lay towards the others.", "ωB97M-V": 2.43, "PBE0-D3(BJ)": 2.73, "r²SCAN-D4": 3.27, "B2GP-PLYP-D3(BJ)": 3.0}, {"member": "e⁻ + TiCl3(dmp) → TiCl2(dmp)⁻ + Cl (X = dmp, 3-dimethylaminopropyl)", "ωB97M-V": 2.57, "PBE0-D3(BJ)": 2.85, "r²SCAN-D4": 3.32, "B2GP-PLYP-D3(BJ)": 3.11}], "agreement": {"margin": 0.05, "all methods": {"on_each_member's_sign": {"agree": 45, "disagree": 1}, "on_each_pair's_order": {"agree": 870, "disagree": 24, "too_close_to_tell": 141}}, "PBE0-D3(BJ) against ωB97M-V": {"on_each_member's_sign": {"agree": 46, "disagree": 0}, "on_each_pair's_order": {"agree": 936, "disagree": 3, "too_close_to_tell": 96}, "mean_difference": 0.255, "mean_absolute_difference_as_percent_of_the_mean_size": 12.4, "mean_absolute_difference_in_changes_between_members_as_percent_of_their_mean_size": 11.0}, "r²SCAN-D4 against ωB97M-V": {"on_each_member's_sign": {"agree": 45, "disagree": 1}, "on_each_pair's_order": {"agree": 902, "disagree": 16, "too_close_to_tell": 117}, "mean_difference": 0.715, "mean_absolute_difference_as_percent_of_the_mean_size": 34.8, "mean_absolute_difference_in_changes_between_members_as_percent_of_their_mean_size": 24.1}, "B2GP-PLYP-D3(BJ) against ωB97M-V": {"on_each_member's_sign": {"agree": 45, "disagree": 1}, "on_each_pair's_order": {"agree": 915, "disagree": 6, "too_close_to_tell": 114}, "mean_difference": 0.542, "mean_absolute_difference_as_percent_of_the_mean_size": 26.4, "mean_absolute_difference_in_changes_between_members_as_percent_of_their_mean_size": 15.7}, "CCSD(T) against ωB97M-V": {"on_each_member's_sign": {"agree": 23, "disagree": 0}, "on_each_pair's_order": {"agree": 232, "disagree": 3, "too_close_to_tell": 18}, "mean_difference": 0.502, "mean_absolute_difference_as_percent_of_the_mean_size": 25.3, "mean_absolute_difference_in_changes_between_members_as_percent_of_their_mean_size": 16.6}}}]}